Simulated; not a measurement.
{"formula": "CsPbInF6", "space_group": "Imma", "property": "relaxed structure and formation energy", "method": {"name": "r²SCAN", "program": "dft", "known_error": "On oxides and halides in our tests, it missed measured formation enthalpies by 0.07 eV per atom and volumes by 1% on average. Its competing phases and elements may have used any of our builds. Put on one zero, their energies agreed within 0.13 meV per atom in nine of ten, but about one magnetic run in fifty ended in another state."}, "notes": ["A learned potential took the relaxation's first steps, and DFT finished it. No distortion of lower symmetry was looked for, except any that an order of spins or orbitals brings, so the crystal may be unstable against one.", "The values with spin–orbit coupling rest on a further run, with no atom moved. All the others leave it out. In our tests on four compounds of Pb, formation energies lay 0.12 eV per atom below measured enthalpies on average without the coupling, and 0.03 below with it.", "The hull is built from a list of measured and predicted phases of these elements, in the same method. Most of those were relaxed by a learned potential and then loosely by DFT, which in a few left the potential's cell as it was.", "Without spin–orbit coupling, which lowers free atoms of Tl, Pb, Bi and Po, the cohesive energy is too high.", "A label such as F1 counts that element's sites, in the structure's order.", "The formation energy is relative to bcc Cs, fcc Pb, tetragonal In and F₂ molecules.", "Our list of phases has no other structure of this formula, so none was compared.", "Without spin–orbit coupling, the gap in r²SCAN of a halide of Tl or Pb is typically about 10% too narrow.", "With spin–orbit coupling a gap in r²SCAN is usually too narrow, so it needn't be nearer the real one than the gap without."], "structure": {"cell": {"a": 7.969, "b": 8.142, "c": 10.852}, "sites": [["Cs", "4e", 0, 0.25, 0.5991], ["Pb", "4a", 0, 0, 0], ["In", "4c", 0.25, 0.25, 0.25], ["F", "4e", 0, 0.25, 0.1873], ["F", "4e", 0, 0.25, 0.8842], ["F", "16j", 0.2244, 0.0724, 0.3834]], "relaxed_in": "r²SCAN", "before_relaxation": {"source": "a calculated one from the Alexandria database", "space_group": "Imma", "cell": {"a": 8.13, "b": 8.234, "c": 11.051}, "sites": [["Cs", "4e", 0, 0.25, 0.6022], ["Pb", "4a", 0, 0, 0], ["In", "4c", 0.25, 0.25, 0.25], ["F", "4e", 0, 0.25, 0.1907], ["F", "4e", 0, 0.25, 0.8858], ["F", "16j", 0.2273, 0.0715, 0.3831]]}}, "values": {"formation_energy_eV_per_atom": -2.783, "energy_above_hull_meV_per_atom": 37, "cohesive_energy_eV_per_atom": 4.02, "band_gap_eV": 4.14, "gap_is_direct": false, "least_direct_gap_eV": 4.17, "density_g_per_cm3": 5.37, "volume_Å3_per_atom": 19.56, "magnetic_order": "none", "formation_energy_with_spin_orbit_eV_per_atom": -2.74, "band_gap_with_spin_orbit_eV": 3.93, "least_direct_gap_with_spin_orbit_eV": 3.96, "dimensions_of_bonding": 3, "is_polar": false, "nearest_neighbours_Å": {"In–F": 2.06, "Pb–F": 2.39, "Cs–F": 3.09}, "neighbours": {"Cs": "9 F (1 at 3.09, 4 at 3.18 and 4 at 3.28 Å)", "Pb": "8 F (2 at 2.39, 4 at 2.60 and 2 at 2.88 Å)", "In": "6 F (4 at 2.06 and 2 at 2.11 Å) [InF₆ octahedron, angles 82 to 98°]", "F1": "2 In at 2.11 Å (142° apart) and 2 Pb at 2.88 Å", "F2": "2 Pb at 2.39 Å (117° apart) and 1 Cs at 3.09 Å", "F3": "1 In at 2.06 Å, 1 Pb at 2.60 Å (In–F–Pb 115°) and 2 Cs at 3.18 and 3.28 Å"}, "shortest_distances_of_other_pairs_Å": {"Pb–In": 3.93, "In–In": 3.98}, "lowest_mixture_of_other_formulas": [{"formula": "Pb2InF7", "space_group": "P2_1/c", "share_of_atoms": 0.556, "formation_energy_eV_per_atom": -2.689, "structure_is_from": "the Materials Project"}, {"formula": "Cs2InF5", "space_group": "Pnma", "share_of_atoms": 0.444, "formation_energy_eV_per_atom": -2.984, "structure_is_by_analogy": true}], "energy_above_that_mixture_meV_per_atom": 37}, "notes_on_the_results": {"notes": ["Through its 8 F, Pb shares edges with 2 Pb and 4 In. Through its 6 F, In shares edges with 4 Pb, and corners with 2 In (In–F–In 142°). That count leaves out Cs.", "No moments survive from a start with parallel spins.", "The band gap is indirect, from the zone-boundary point k = (0.5, 0, 0.5) to the zone-boundary point k = (0, 0, 1). The least direct gap lies at the zone-boundary point k = (0, 0, 1). Here k is in the reciprocal axes of the conventional cell."]}, "run_times": {"relaxation_and_ground_state": ["The learned potential PET-MAD, first guess at the structure, which DFT may not use (18 atoms): 19 s on 4 vCPUs (AMD EPYC).", "r²SCAN single point, 3 runs (18 atoms): from 6 s (16 k-points) to 20 s (5×5×5 k-mesh) on 4 vCPUs (Intel Xeon), summing to 41 s.", "r²SCAN relaxation (18 atoms, 3×3×3 k-mesh, 5 steps): 17 s on 4 vCPUs (Intel Xeon).", "r²SCAN single point with band energies (18 atoms, 3×3×3 k-mesh, bands at 55 k-points): 13 s on 16 vCPUs (Intel Xeon).", "r²SCAN single point with band energies (18 atoms, 3×3×3 k-mesh, bands at 19 k-points): 12 s on 4 vCPUs (Intel Xeon).", "r²SCAN+SOC single point with band energies, 2 runs (18 atoms, 16 k-points): 6 s (bands at 10 k-points) and 7 s (with a search for the band edges over many further k-points) on 16 vCPUs (AMD EPYC).", "Together these used 13 vCPU-minutes."]}}